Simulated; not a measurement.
{"title": "C₂H₅* + H* → C₂H₆(g), at two bonded surface atoms (Al–C₂H₅ and Sb–H) on AlSb(110)", "sort": "recombinative desorption", "process": "epitaxy on AlSb from the vapour, or its doping, pretreatment or contamination", "equation": "C₂H₅* + H* → C₂H₆(g)", "surface": "AlSb(110): unreconstructed, and the face of cleavage rather than the usual one of growth. It is clean but for the reacting site. The site is two bonded surface atoms (Al and Sb), of which the first bears C₂H₅ and the second H. In the equation, * marks a group on the surface.", "series": [{"series": "recombinative desorption, as the crystal changes (reaction: C₂H₅* + H* → C₂H₆(g); face: (110); cover of the other sites: none; site: two bonded surface atoms)", "what_changes": "the crystal", "here": "AlSb, at two bonded surface atoms (Al–C₂H₅ and Sb–H)"}, {"series": "recombinative desorption, as the reaction changes (crystal: AlSb; face: (110); cover of the other sites: none; site: two bonded surface atoms)", "what_changes": "the reaction", "here": "C₂H₅* + H* → C₂H₆(g), at two bonded surface atoms (Al–C₂H₅ and Sb–H)"}, {"series": "recombinative desorption, as the site changes (reaction: C₂H₅* + H* → C₂H₆(g); crystal: AlSb; face: (110); cover of the other sites: none)", "what_changes": "the site", "here": "at two bonded surface atoms (Al–C₂H₅ and Sb–H)"}], "method": {"slab": "The slab has 5 atomic layers, and was built at the bulk's r²SCAN+rVV10 lattice constants. Its lowest layer is held, as is the underside's ending of H. The top's reconstruction and cover were chosen, and weren't tested against others. For this record DFT relaxed all but the 24 held atoms of the slab's 80 (Al₃₀Sb₃₀C₂H₁₈), in a periodic cell of 13.06 by 12.32 Å at 90° (1.61 nm²) that is 27.5 Å high.", "dft": "Plane-wave PAW DFT in our DFT code, with a cutoff of 510 eV (around which the plane waves fade out), a 2×2 mesh of k-points shifted from Γ by 0.5 and 0.5 of a step, Gaussian smearing of 0.02 eV and a dipole correction. Each gas is one molecule in a box, at the same cutoff. Structures were converged on r²SCAN+rVV10's own forces, to 0.03 eV/Å unless a doubt says otherwise, by our optimiser, in which a learned potential only chooses the next point. Each energy is then a single point with a search for lower electronic states, magnetic ones included. The values in HSE06-D3(BJ), rev-vdW-DF2, RPBE and ωB97M-V are such single points on r²SCAN+rVV10's structures, and not those methods' own minima or saddles. RPBE has no dispersion term, so can put a state that dispersion binds, as it does a large adsorbed molecule, far too high.", "search": "Paths were searched with the potential PET-MAD (PET-MAD-S 1.6, learned from r²SCAN without spin), with D3(BJ) added. From 1 choice of reacting atoms it relaxed 112 poses with the bonds half made, tried to climb from 16 of them to saddles, and drove the bonds from 10 other starts, and found 8 paths, repeats included. 3 of the lowest paths were then tried in DFT. The record gives one that runs downhill from the gas if there is one, and otherwise the lowest, preferring those without side reactions. Each saddle has a negative curvature in DFT, and was followed down on both sides. A lower path, or another reaction altogether, may exist.", "zero_point_terms": "They are harmonic, from the vibrations of 14 atoms at and around the reacting bonds, with all the others held. Each is for r²SCAN+rVV10's own states, and needn't suit a method whose value is between others.", "warnings": "The optimiser's points go through the program's interface for dynamics, which can warn of a trajectory's energy whenever the search jumps to an unrelated structure. A real change of electronic state at a given structure shows against its single point, and is then listed as a doubt."}, "known_errors": ["This sort of step missed our check against measurements. Against 6 measured barriers to the desorption of H₂ from Si, Ge and diamond, and of HCl and HBr from Ge, with zero-point terms added and the lowest of our mechanisms for each, r²SCAN+rVV10 was off by 0.33 eV on average (15% of their mean size), and too high in 4. On the same structures the error was 0.34 eV (15%) in HSE06-D3(BJ), 0.43 eV (19%) in rev-vdW-DF2, 0.49 eV (21%) in RPBE. Of 8 differences over 0.3 eV between those cases, r²SCAN+rVV10 had the right sign in 8, and was off by 0.63 eV (39%) on average. Most of the references rest on desorption peaks with an assumed prefactor, and are uncertain by about 15%. The largest misses, on diamond, are each for one mechanism. ", "In 94 random steps of this kind, a second search with two to four times the tries found a path more than 0.1 eV lower, or one with no barrier, in 6, where barriers averaged 1.0 eV. Six slower ones hadn't ended, and neither search can find a mechanism that wasn't among its routes.", "On our structures, mostly of non-metals, VASP's single points repeated 133 of r²SCAN+rVV10's barriers to 0.008 eV on average (1% of their mean size), and 159 reaction energies to 0.012 eV (1%). A finer k-mesh moved such values by under 0.01 eV on average (under 1%), and by 0.17 eV at most.", "Energies are electronic ones, extrapolated to no smearing, with no zero-point, thermal or entropy terms and no spin–orbit coupling. They hold for this slab and coverage, and the slab's size wasn't varied for this case."], "reacting_bonds": {"site_and_mechanism": "the two groups join and leave", "bonds_to_form": ["C74–H73"], "bonds_to_break": ["Al8–C74", "Sb4–H73"]}, "outcome": "One saddle was found on the path.", "values": [{"quantity": "barrier", "definition": "The energy of the saddle less that of the surface before the step. The path itself starts 0.33 eV above the latter, and no barrier between those two was calculated.", "eV": {"r²SCAN+rVV10": 1.1, "HSE06-D3(BJ)": 1.21, "rev-vdW-DF2": 1.05, "RPBE": 1.1, "ωB97M-V": 1.43}, "agreement": "The slab's 4 methods with dispersion span 0.38 eV, or 35% of r²SCAN+rVV10's value.", "zero_point_term_to_add_eV": {"r²SCAN+rVV10": -0.03}}, {"quantity": "reverse barrier", "definition": "The energy of the saddle less that of the path's end.", "eV": {"r²SCAN+rVV10": 1.49, "HSE06-D3(BJ)": 1.58, "rev-vdW-DF2": 1.46, "RPBE": 1.6, "ωB97M-V": 1.78}, "agreement": "The slab's 4 methods with dispersion span 0.32 eV, or 21% of r²SCAN+rVV10's value.", "zero_point_term_to_add_eV": {"r²SCAN+rVV10": -0.15}}, {"quantity": "reaction energy", "definition": "The energy of the products apart less that of the surface before the step. It's negative where the step releases energy. The surface after is the lowest of 2 relaxed forms.", "eV": {"r²SCAN+rVV10": -0.12, "HSE06-D3(BJ)": -0.03, "rev-vdW-DF2": -0.19, "RPBE": -0.66, "ωB97M-V": -0.01}, "agreement": "The slab's 4 methods with dispersion agree on the sign, and span 0.18 eV, or 150% of r²SCAN+rVV10's value. RPBE, without dispersion, has the same sign as r²SCAN+rVV10.", "zero_point_term_to_add_eV": {"r²SCAN+rVV10": 0.1}}, {"quantity": "reaction energy before anything leaves", "definition": "The energy of the path's end less that of the surface before the step.", "eV": {"r²SCAN+rVV10": -0.38, "HSE06-D3(BJ)": -0.38, "rev-vdW-DF2": -0.41, "RPBE": -0.49, "ωB97M-V": -0.35}, "agreement": "The slab's 4 methods with dispersion agree on the sign, and span 0.06 eV, or 16% of r²SCAN+rVV10's value. RPBE, without dispersion, has the same sign as r²SCAN+rVV10.", "zero_point_term_to_add_eV": {"r²SCAN+rVV10": 0.12}}, {"quantity": "desorption energy of what leaves", "definition": "The energy of the products apart less that of the path's end. It includes the surface's relaxation afterwards, and no barrier to it was searched for.", "eV": {"r²SCAN+rVV10": 0.26, "HSE06-D3(BJ)": 0.35, "rev-vdW-DF2": 0.22, "RPBE": -0.17, "ωB97M-V": 0.34}, "agreement": "The slab's 4 methods with dispersion agree on the sign, and span 0.13 eV, or 50% of r²SCAN+rVV10's value. RPBE, without dispersion, has the opposite sign to r²SCAN+rVV10.", "zero_point_term_to_add_eV": {"r²SCAN+rVV10": -0.02}}], "rate_constants": {"about": "log₁₀ of rates in s⁻¹ over one saddle at one site, by harmonic transition-state theory. Each takes its method's energies, and r²SCAN+rVV10's quantum vibrations of the atoms that the zero-point terms cover, with those under 50 cm⁻¹ raised to that. The spread is that of the methods with dispersion. It isn't the whole error, since tunnelling, other paths, anharmonic motion and the other atoms' entropy are left out. None is given where a barrier is too low for the theory, or from a molecule that the method binds by under 3kT. They haven't been checked against measurements, and aren't rates of growth or etching.", "tables": [{"of": "From the surface before the step over the saddle.", "rates": [{"celsius": 400, "log10_per_second": {"r²SCAN+rVV10": 4.6, "HSE06-D3(BJ)": 3.9, "rev-vdW-DF2": 5.0, "RPBE": 4.6, "ωB97M-V": 2.2}, "spread_in_decades": 2.8}, {"celsius": 550, "log10_per_second": {"r²SCAN+rVV10": 6.1, "HSE06-D3(BJ)": 5.5, "rev-vdW-DF2": 6.4, "RPBE": 6.1, "ωB97M-V": 4.1}, "spread_in_decades": 2.3}, {"celsius": 700, "log10_per_second": {"r²SCAN+rVV10": 7.1, "HSE06-D3(BJ)": 6.6, "rev-vdW-DF2": 7.4, "RPBE": 7.1, "ωB97M-V": 5.5}, "spread_in_decades": 1.9}]}, {"of": "Backwards from the path's end over the saddle. The molecule can desorb instead, so this doesn't rank gases by how readily they react.", "rates": [{"celsius": 400, "log10_per_second": {"r²SCAN+rVV10": 1.5, "HSE06-D3(BJ)": 0.8, "rev-vdW-DF2": 1.7, "RPBE": null, "ωB97M-V": -0.7}, "spread_in_decades": 2.4}, {"celsius": 550, "log10_per_second": {"r²SCAN+rVV10": 3.4, "HSE06-D3(BJ)": 2.8, "rev-vdW-DF2": null, "RPBE": null, "ωB97M-V": 1.6}}, {"celsius": 700, "log10_per_second": {"r²SCAN+rVV10": null, "HSE06-D3(BJ)": 4.1, "rev-vdW-DF2": null, "RPBE": null, "ωB97M-V": 3.1}}]}]}, "states": {"about": "All of these are r²SCAN+rVV10's, unless a key names another method. An atom's number is its place in the cell, and a bonded neighbour is any atom within about 1.3 times the sum of the covalent radii, which at a saddle can be a mere contact. Energies count from the surface before the step, with any arriving gas far away. An imaginary wavenumber is from DFT's curvature along a direction that the optimiser's model gave, so its size is a lower limit. A slab's gap and edges are those of the whole thin slab at its k-points, surface states and underside included, so they aren't the material's own. Those points omit Γ, so they can overstate even the slab's gap, and serve only to compare states. Where a molecule has no bound empty level, its LUMO is a state of its box. The dipole is the whole cell's, and is positive where its positive end is on top.", "in_order": [{"state": "the surface before the step", "is": "a minimum", "energy_eV": 0.0, "lengths_Å": {"C74–H73": 4.36, "Al8–C74": 1.97, "Sb4–H73": 1.7}, "bonded_neighbours_Å": {"Sb4": "H73 1.70, Al7 2.66, Al16 2.69, Al8 2.77", "Al8": "C74 1.97, Sb5 2.68, Sb20 2.69, Sb4 2.77", "H73": "Sb4 1.70", "C74": "H80 1.10, H79 1.10, C75 1.53, Al8 1.97"}, "bader_charges_e": {"Sb4": -0.96, "Al8": 2.0, "H73": -0.28, "C74": -0.69}, "gap_eV": {"r²SCAN+rVV10": 1.48, "HSE06-D3(BJ)": 1.82}, "band_edges_from_the_vacuum_eV": {"r²SCAN+rVV10": {"highest_filled": -5.27, "lowest_empty": -3.78}, "HSE06-D3(BJ)": {"highest_filled": -5.44, "lowest_empty": -3.62}}, "dipole_e_Å": 0.19}, {"state": "the path's start", "is": "a minimum", "energy_eV": 0.33, "lengths_Å": {"C74–H73": 3.08, "Al8–C74": 1.96, "Sb4–H73": 1.78}, "other_bonds_since_the_reactants": "Al8–H73 formed"}, {"state": "the saddle", "is": "a saddle", "energy_eV": 1.1, "lengths_Å": {"C74–H73": 1.65, "Al8–C74": 2.1, "Sb4–H73": 2.01}, "angles_deg": {"Al8–C74–H73": 52, "Sb4–H73–C74": 165}, "imaginary_wavenumber_per_cm": 956, "bonded_neighbours_Å": {"Sb4": "H73 2.01, Al7 2.65, Al16 2.69, Al8 2.99", "Al8": "H73 1.70, C74 2.10, Sb20 2.63, Sb5 2.63, Sb4 2.99", "H73": "Al8 1.70, Sb4 2.01", "C74": "H80 1.09, H79 1.10, C75 1.52, Al8 2.10"}, "bader_charges_e": {"Sb4": -1.09, "Al8": 1.94, "H73": -0.29, "C74": -0.54}, "gap_eV": {"r²SCAN+rVV10": 1.49, "HSE06-D3(BJ)": 1.82}, "dipole_e_Å": 0.28}, {"state": "the path's end", "is": "a minimum", "energy_eV": -0.38, "lengths_Å": {"C74–H73": 1.1, "Al8–C74": 3.09, "Sb4–H73": 3.45}, "bonded_neighbours_Å": {"Sb4": "Al7 2.64, Al8 2.65, Al16 2.68", "Al8": "Sb20 2.63, Sb4 2.65, Sb5 2.65", "H73": "C74 1.10", "C74": "H80 1.09, H73 1.10, H79 1.10, C75 1.52"}, "bader_charges_e": {"Sb4": -1.59, "Al8": 1.68, "H73": -0.03, "C74": 0.01}, "gap_eV": {"r²SCAN+rVV10": 1.46, "HSE06-D3(BJ)": 1.78}, "dipole_e_Å": 0.28}, {"state": "the surface after the step", "is": "a minimum", "bonded_neighbours_Å": {"Sb4": "Al7 2.64, Al8 2.64, Al16 2.68", "Al8": "Sb20 2.63, Sb4 2.64, Sb5 2.64"}, "bader_charges_e": {"Sb4": -1.59, "Al8": 1.65}, "gap_eV": {"r²SCAN+rVV10": 1.43, "HSE06-D3(BJ)": 1.76}, "band_edges_from_the_vacuum_eV": {"r²SCAN+rVV10": {"highest_filled": -5.35, "lowest_empty": -3.91}, "HSE06-D3(BJ)": {"highest_filled": -5.51, "lowest_empty": -3.75}}, "dipole_e_Å": 0.15}, {"state": "the leaving gas", "is": "a molecule of C₂H₆", "lengths_Å": {"C74–H73": 1.09}, "bonded_neighbours_Å": {"H73": "C74 1.09", "C74": "H80 1.09, H79 1.09, H73 1.09, C75 1.52"}, "bader_charges_e": {"H73": -0.02, "C74": 0.06}, "homo_lumo_gap_eV": {"r²SCAN+rVV10": 8.37, "HSE06-D3(BJ)": 8.78}}]}, "structures": {"about": "Positions in Å of the reacting groups and the atoms that hold them, with the vacuum along +z. The slab is periodic in its plane, so two bonded atoms may be printed a cell apart. The minima and saddles are r²SCAN+rVV10's.", "the path's start": "Sb4 2.07 4.31 16.29; Sb5 6.51 4.31 16.38; Al7 -0.13 5.60 15.56; Al8 4.68 6.22 16.17; Al16 2.13 2.98 13.94; Sb20 4.40 7.64 13.92; H73 3.07 5.54 15.46; C74 4.19 7.15 17.83; C75 4.39 6.34 19.11; H76 4.09 6.91 20.00; H77 3.81 5.42 19.10; H78 5.44 6.06 19.24; H79 4.78 8.08 17.86; H80 3.15 7.48 17.73", "the saddle": "Sb4 2.11 4.27 16.39; Sb5 6.53 4.27 16.38; Al7 -0.05 5.57 15.60; Al8 4.55 5.93 15.90; Al16 2.21 3.08 13.99; Sb20 4.33 7.61 13.89; H73 3.16 5.91 16.89; C74 4.11 7.03 17.63; C75 4.27 6.34 18.98; H76 4.24 7.06 19.80; H77 3.48 5.61 19.16; H78 5.23 5.81 19.04; H79 4.95 7.70 17.43; H80 3.22 7.67 17.60", "the path's end": "Sb4 2.18 4.32 16.36; Sb5 6.53 4.32 16.36; Al7 0.00 5.60 15.59; Al8 4.35 5.65 15.65; Al16 2.18 3.04 14.01; Sb20 4.35 7.64 13.92; H73 3.37 7.29 17.64; C74 4.31 7.40 18.20; C75 4.39 6.43 19.36; H76 5.33 6.56 19.92; H77 3.57 6.59 20.06; H78 4.35 5.39 19.03; H79 5.16 7.28 17.51; H80 4.35 8.45 18.51"}, "run_times": ["relaxations with the learned potential PET-MAD and D3(BJ) (80 atoms): 46 s on 8 vCPUs (AMD EPYC).", "search for the step's paths with the learned potential PET-MAD and D3(BJ) (80 atoms): 1,833 s on 16 vCPUs (AMD EPYC).", "r²SCAN+rVV10 relaxation in our DFT code, with the learned potential PET-MAD choosing the steps, 3 runs (72 to 80 atoms): 41 to 174 s each on 16 vCPUs (AMD EPYC, Intel Xeon).", "r²SCAN+rVV10 single point in our DFT code, with a search for lower electronic states, 7 runs (72 to 80 atoms): 94 to 318 s each on 16 vCPUs (AMD EPYC, Intel Xeon, Intel Xeon 6975P-C).", "r²SCAN+rVV10 search for saddles and their ends in our DFT code, with the learned potential PET-MAD choosing the steps (80 atoms): 1,473 s on 16 vCPUs (Intel Xeon).", "r²SCAN+rVV10 relaxation of a molecule in our DFT code, with the learned potential PET-MAD choosing the steps (8 atoms): 22 s on 8 vCPUs (AMD EPYC).", "r²SCAN+rVV10 single point of a molecule in our DFT code, with a search for lower electronic states (8 atoms): 53 s on 8 vCPUs (Intel Xeon).", "rev-vdW-DF2 single point of a molecule in our DFT code, with a search for lower electronic states (8 atoms): 21 s on 8 vCPUs (AMD EPYC).", "RPBE single point of a molecule in our DFT code, with a search for lower electronic states (8 atoms): 14 s on 8 vCPUs (AMD EPYC).", "HSE06-D3(BJ) single point of a molecule in our DFT code, with a search for lower electronic states (8 atoms): 25 s on 8 vCPUs (AMD EPYC).", "ωB97M-V single point of a molecule in our DFT code, with a search for lower electronic states (8 atoms): 104 s on 8 vCPUs (Intel Xeon).", "rev-vdW-DF2 single point in our DFT code, with a search for lower electronic states (80 atoms): 142 s on 16 vCPUs (Intel Xeon).", "RPBE single point in our DFT code, with a search for lower electronic states (80 atoms): 123 s on 16 vCPUs (Intel Xeon).", "HSE06-D3(BJ) single point in our DFT code, with a search for lower electronic states (80 atoms): 23 s on one H100.", "ωB97M-V single point in our DFT code, with a search for lower electronic states (80 atoms): 71 s on one H100.", "rev-vdW-DF2 single points on 3 structures in our DFT code, with a search for lower electronic states (80 atoms): 443 s on 16 vCPUs (Intel Xeon).", "RPBE single points on 3 structures in our DFT code, with a search for lower electronic states (80 atoms): 243 s on 16 vCPUs (Intel Xeon).", "HSE06-D3(BJ) single points on 3 structures in our DFT code, with a search for lower electronic states (80 atoms): 66 s on one H100.", "ωB97M-V single points on 3 structures in our DFT code, with a search for lower electronic states (80 atoms): 201 s on one H100.", "r²SCAN+rVV10 force constants by finite differences in our DFT code, 4 runs (72 to 80 atoms): 914 to 2,781 s each on 16 vCPUs (AMD EPYC, Intel Xeon).", "r²SCAN+rVV10 force constants by finite differences in our DFT code (8 atoms): 316 s on 8 vCPUs (Intel Xeon)."]}